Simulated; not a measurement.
{"formula": "LiReO2F4", "space_group": "P-42_1m", "property": "band gap under pressure", "method": {"name": "r²SCAN+rVV10, from cells of slightly less and more volume with the shape and atoms relaxed, at 0 K", "program": "dft", "known_error": "In our tests of r²SCAN on nine mostly stiff crystals without moments, the gap's dE/d ln V was on average 1.0 eV from the measured one and its dE/dP 7 meV per GPa, though a soft crystal's error per GPa can be many times that."}, "notes": ["Its molecules, chains or layers are only weakly bound to one another, so the modulus, and any slope per GPa, is rough.", "The slopes leave out spin–orbit coupling, which can change them.", "The remaining notes are on the crystal's structure and ground state.", "The gap of a halide in r²SCAN+rVV10 is typically 25 to 35% too narrow, by our tests.", "With spin–orbit coupling a gap in r²SCAN+rVV10 is usually too narrow, so it needn't be nearer the real one than the gap without."], "caution": "Some of these results are doubtful; see the notes after them.", "values": {"gap_slope_with_pressure_meV_per_GPa": -6.2, "gap_slope_with_log_volume_eV": 0.21, "least_direct_gap_slope_with_log_volume_eV": 0.22, "hydrostatic_bulk_modulus_GPa": 32.9}, "structure": {"cell": {"a": 4.644, "c": 8.763}, "sites": [["Li", "2c", 0, 0.5, 0.0801], ["Re", "2c", 0, 0.5, 0.7219], ["O", "4e", 0.2, 0.7, 0.6023], ["F", "4e", 0.1885, 0.6885, 0.9047], ["F", "4e", 0.2195, 0.7195, 0.2402]], "relaxed_in": "r²SCAN+rVV10", "starting_structure": "a measured one from the Crystallography Open Database"}, "ground_state": {"method": "r²SCAN+rVV10", "program": "dft", "energy_above_hull_meV_per_atom": 0, "band_gap_eV": 3.77, "band_gap_with_spin_orbit_eV": 3.65, "magnetic_order": "none"}, "notes_on_the_results": {"notes": ["With 2% less and more volume (steps of 0.02 in ln V), and the shape and atoms relaxed, the pressure changes by +0.71 and −0.60 GPa, which is a bulk modulus of 32.9 GPa. Each 1% of volume changes a by 0.29% and c by 0.41%.", "The r²SCAN+rVV10 gap changes by −4 meV when squeezed and by +4 meV when stretched, so dE/d ln V is 0.21 eV and dE/dP is −6.2 meV per GPa.", "The gap stays direct, so the least direct gap has nearly the same slope.", "Its elastic constants didn't settle whether the structure is mechanically stable, and these results are for it with its symmetry kept.", "A slope of under 1 eV in the volume is within the method's error, so even its sign is unsure."]}, "run_times": {"this_property": ["r²SCAN+rVV10 relaxation in a fixed cell, 5 runs (16 atoms, 192 k-points): from 8 s (1 step) to 22 s (6 steps) on 16 vCPUs (AMD EPYC), summing to 80 s.", "r²SCAN+rVV10 single point with band energies, 3 runs (16 atoms, 75 k-points, bands at 31 k-points): 15 to 16 s each on 4 vCPUs (AMD EPYC), summing to 47 s.", "Together these used 24 vCPU-minutes."]}}